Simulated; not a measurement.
{"formula": "In2Se5", "space_group": "Cc", "property": "electric field gradients and quadrupole couplings", "method": {"name": "r²SCAN+rVV10", "program": "dft", "known_error": "In our tests on 74 crystals, 83 quadrupole couplings of various elements lay typically 10% from the measured ones, and within 25% four times in five, though small ones can be far off."}, "notes": ["The gradients are for atoms at rest. Vzz is the tensor's principal value of largest size. A coupling is the size of eQVzz/h, for the isotope's tabulated quadrupole moment Q (Stone, IAEA, INDC(NDS)-0833, 2021). A site's number counts its element's sites in the structure's order.", "Spin–orbit coupling is left out, which can move the gradients at and beside In. In our tests it moved some heavy elements' by next to nothing, and Bi's in Bi₂Se₃ by over half.", "The remaining notes are on the crystal's structure and ground state.", "The gap in r²SCAN+rVV10 is typically 20 to 30% too narrow, by our tests."], "caution": "Some of these results are doubtful; see the notes after them.", "structure": {"cell": {"a": 4.091, "b": 15.516, "c": 12.247, "beta": 93.76}, "sites": [["In", "4a", 0, -0.0025, 0], ["In", "4a", 0.0418, 0.3797, 0.1914], ["Se", "4a", 0.0438, 0.0156, 0.7234], ["Se", "4a", 0.0786, 0.311, 0.6002], ["Se", "4a", 0.405, 0.3442, 0.4496], ["Se", "4a", 0.4629, 0.2765, 0.7476], ["Se", "4a", 0.4907, 0.1058, 0.4704]], "relaxed_in": "r²SCAN+rVV10", "starting_structure": "a guess, made by putting other elements into another crystal's structure, and relaxing or resizing it with learned potentials"}, "values": {"sites": {"In1": {"Vzz_1e21_V_per_m2": 11.4, "asymmetry": 0.94, "Vzz_axis": "at 85° to its shortest bond (to Se)", "isotope": "115In", "quadrupole_coupling_size_MHz": 212, "highest_NQR_line_MHz": 32.7}, "In2": {"Vzz_1e21_V_per_m2": -11.0, "asymmetry": 0.53, "Vzz_axis": "towards a neighbouring Se", "isotope": "115In", "quadrupole_coupling_size_MHz": 206, "highest_NQR_line_MHz": 33.6}, "Se1": {"Vzz_1e21_V_per_m2": 6.53, "asymmetry": 0.96}, "Se2": {"Vzz_1e21_V_per_m2": -66.9, "asymmetry": 0.26}, "Se3": {"Vzz_1e21_V_per_m2": -37.3, "asymmetry": 0.85}, "Se4": {"Vzz_1e21_V_per_m2": -39.8, "asymmetry": 0.93}, "Se5": {"Vzz_1e21_V_per_m2": -7.95, "asymmetry": 0.99}}}, "ground_state": {"method": "r²SCAN+rVV10", "program": "dft", "energy_above_hull_meV_per_atom": 19, "magnetic_order": "none"}, "notes_on_the_results": {"notes": ["By Löwdin's projections, In1's p orbital along the axis of Vzz holds 0.48 electrons, and the two across it 0.53 each on average; In2's p orbital along the axis of Vzz holds 0.55 electrons, and the two across it 0.50 each on average. These counts move charge from anions to cations, so they compare only between sites with like neighbours, and to about 0.03 electron. In our tests an imbalance of under 0.2 electron followed the gradient poorly.", "Where the asymmetry is near 1, Vzz's sign and axis say little.", "The remaining notes are on the crystal's structure and ground state.", "An estimate puts this formula's other structure higher. It rests on a stored DFT result in the DFT code's r²SCAN, shifted by a fit to the scale of the DFT code's r²SCAN+rVV10. Only the shift depends on a structure that a learned potential relaxed."]}, "run_times": {"this_property": ["r²SCAN+rVV10 single point with electric field gradients (14 atoms, 108 k-points): 29 s on 16 vCPUs (AMD EPYC).", "r²SCAN+rVV10 single point (14 atoms, 108 k-points): 30 s on 16 vCPUs (AMD EPYC).", "Together these used 16 vCPU-minutes."]}}